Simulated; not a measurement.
{"formula": "Cr6RuSi", "space_group": "Pm-3", "property": "relaxed structure and formation energy", "method": {"name": "r²SCAN", "program": "dft", "known_error": "On magnetic metals in our tests, it missed measured formation enthalpies by 0.08 eV per atom and volumes by 2% on average. Its competing phases and elements may have used any of our builds. Put on one zero, their energies agreed within 0.13 meV per atom in nine of ten, but about one magnetic run in fifty ended in another state."}, "notes": ["A learned potential took the relaxation's first steps, and DFT finished it. No distortion of lower symmetry was looked for, except any that an order of spins or orbitals brings, so the crystal may be unstable against one.", "The hull is built from a list of measured and predicted phases of these elements, in the same method. Most of those were relaxed by a learned potential and then loosely by DFT, which in a few left the potential's cell as it was.", "In our tests the cohesive energies of 22 transition metals missed by 0.4 eV per atom on average, and a compound carries its elements' errors in proportion.", "Our list of phases has no other structure of this formula, so none was compared.", "r²SCAN puts the magnetic metals Cr, Fe and Co too low in energy beside many of their compounds, so one that has been made can seem unstable, most of all where that element is among its competing phases. In our tests, the formation energies of CoSb, Co₂P, Zr₂Co, HfCo₂, FeGe, FeSi and Cr₃Si lay about 0.1 to 0.2 eV per atom above measured ones, but those of Pt's alloys with Cr or Fe (CrPt₃, FePt, FePt₃ and Fe₃Pt) lay about as far below.", "r²SCAN can give a metal moments that are too large, or that the real one lacks, and can choose the wrong order."], "caution": "Some of these results are doubtful; see the notes after them.", "structure": {"cell": {"a": 4.648}, "sites": [["Cr", "6f", 0.2579, 0, 0.5], ["Ru", "1a", 0, 0, 0], ["Si", "1b", 0.5, 0.5, 0.5]], "relaxed_in": "r²SCAN", "before_relaxation": {"source": "a calculated one, made by putting other elements into a structure from the Materials Project or the Crystallography Open Database and relaxing it with the learned potential PET-OMat", "space_group": "Pm-3", "cell": {"a": 4.569}, "sites": [["Cr", "6f", 0.2609, 0, 0.5], ["Ru", "1a", 0, 0, 0], ["Si", "1b", 0.5, 0.5, 0.5]]}}, "values": {"formation_energy_eV_per_atom": 0.039, "energy_above_hull_meV_per_atom": 209, "cohesive_energy_eV_per_atom": 3.95, "band_gap_eV": 0.0, "states_at_fermi_level_per_eV_per_atom": 0.2, "unenhanced_sommerfeld_coefficient_mJ_per_K2_per_mol_of_atoms": 0.46, "density_g_per_cm3": 7.29, "volume_Å3_per_atom": 12.55, "magnetic_order": "antiferromagnetic", "kind_of_order_is_decided_in_this_method": true, "net_moment_μB_per_formula_unit": 0.0, "dimensions_of_bonding": 3, "is_polar": false, "nearest_neighbours_Å": {"Cr–Cr": 2.25, "Cr–Si": 2.58, "Cr–Ru": 2.62}, "neighbours": {"Cr": "10 Cr (1 at 2.25, 1 at 2.40 and 8 at 2.85 Å), 2 Si at 2.58 Å and 2 Ru at 2.62 Å", "Ru": "12 Cr at 2.62 Å [icosahedron]", "Si": "12 Cr at 2.58 Å [distorted icosahedron]"}, "lowest_mixture_of_other_formulas": [{"formula": "Cr", "share_of_atoms": 0.5}, {"formula": "Cr3Si", "space_group": "Pm-3n", "share_of_atoms": 0.25, "formation_energy_eV_per_atom": -0.161, "structure_is_from": "the Materials Project"}, {"formula": "Ru2CrSi", "space_group": "Fm-3m", "share_of_atoms": 0.25, "formation_energy_eV_per_atom": -0.519, "structure_is_from": "the Materials Project"}], "energy_above_that_mixture_meV_per_atom": 209}, "notes_on_the_results": {"notes": ["The states at the Fermi level are averaged over about 0.1 eV. Its bands overlap so little that this average may be what gives it most of them, so they and the Sommerfeld coefficient are only rough.", "The formation energy is relative to antiferromagnetic bcc Cr, hcp Ru and diamond Si.", "In its magnetic order, a distortion strains the crystal by up to 0.5% and shifts atoms by up to 0.03 Å, which is averaged out in the structure that is given.", "It has no gap, as the valence and conduction bands overlap, by at least 0.05 eV."]}, "run_times": {"relaxation_and_ground_state": ["r²SCAN single point, 16 runs (8 atoms): from 5 s (5×5×5 k-mesh, spin-polarised) to 29 s (432 k-points, spin-polarised, light settings) on 4 vCPUs (AMD EPYC), summing to 3.8 min.", "r²SCAN single point, 14 runs (spin-polarised): from 9 s (8 atoms, 432 k-points, light settings) to 49 s (16 atoms, 216 k-points, light settings) on 16 vCPUs (AMD EPYC), summing to 4.3 min.", "r²SCAN relaxation, 2 runs (8 atoms, 432 k-points): 9 s (7 steps) and 13 s (6 steps) on 4 vCPUs (AMD EPYC).", "r²SCAN relaxation, 2 runs (8 atoms, 432 k-points, spin-polarised, 8 steps): 22 to 26 s each on 16 vCPUs (AMD EPYC).", "r²SCAN single point with band energies, 4 runs (8 atoms, 864 k-points, spin-polarised): from 19 s (bands at 30 k-points) to 43 s (bands at 691 k-points) on 16 vCPUs (AMD EPYC), summing to 2.2 min.", "Together these used 2.2 vCPU-hours."]}}